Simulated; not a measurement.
{"reaction": "Zr(NEt2)4 + H2O → Zr(NEt2)3(OH) + HNEt2", "what": "Exchange of NEt2 in tetrakis(diethylamido)zirconium with H2O, in the gas", "ligands": {"NEt2": "diethylamido", "OH": "hydroxo"}, "about": "Each species is calculated as one uncharged molecule in vacuum, in its lowest form found, whatever its form in a real solid, liquid or vapour. Molecules are chosen to fill series, and some have never been made.", "series": ["Exchange of NEt2 in M(NEt2)4 with H2O, in the gas", "Exchange of X in ZrX4 with H2O, in the gas", "Exchange of NEt2 in Zr(NEt2)4 with a co-reactant, in the gas"], "method": {"program": "The DFT code, in Gaussian basis sets, with all electrons and scalar relativity (X2C).", "structures": "Shapes, conformers and spins were searched with the learned potential OrbMol-v2. The lowest few of each spin were then relaxed in PBE0-D3(BJ), which also gave the harmonic vibrations. That used x2c-TZVPPall on C and H, and the energies' basis on other atoms.", "energies": "Single points on those structures, each with a search for lower electronic states, in x2c-TZVPPall (quadruple zeta from K on) with added diffuse functions, and with no counterpoise correction. Open shells are unrestricted, and so is a singlet where that lowers it. Each species has the spin that is lowest in ωB97M-V, which is the main method. ωB97M(2) is a double hybrid.", "thermal_terms": "An ideal gas at 1 bar, of rigid rotors with PBE0-D3(BJ)'s unscaled harmonic vibrations. The entropy of modes under about 100 cm⁻¹ is damped by Grimme's formula. Only one conformer counts, so entropies and free energies of floppy molecules are rough. All the methods share these terms, and the spin–orbit shift.", "charges_and_bond_orders": "Intrinsic charges and spin populations come from the DFT code's own form of intrinsic atomic orbitals, and bond orders are Wiberg–Mayer indices in similar orbitals.", "spin_orbit_coupling": "Its shift is that of self-consistent two-component PBE0, in a triple-zeta basis with spin–orbit core potentials on heavy atoms. A light degenerate radical has its first-order lowering instead, and a free F, Cl or Br atom has its hydride's shift plus that lowering (an atom's from the DFT code's built-in PBE atom)."}, "check_against_measurements": "This reaction counts as unchecked, as the check had too few cases like it. On 30 measured exchange enthalpies (nearly all the mean, per ligand, of replacing all of a centre's halides, methyls or hydrides with HF or water), ωB97M-V is off by a mean of 5 kJ/mol (11%), and passes the marks that were set beforehand.", "check_of_the_search": "Of 139 random reactions that were searched again, with 2.5 times the effort and other random starts, 0 of 263 species and 2 of 32 saddles came out over 4 kJ/mol lower. The largest fall in a barrier was 41 kJ/mol (13%). The reaction enthalpies moved by a mean of 0.1 kJ/mol (0.04%). That leaves out 1 whose repeat hadn't ended.", "products_less_reactants": {"enthalpy_at_298_K_kJ_per_mol": {"ωB97M-V": -67.3, "PBE0-D3(BJ)": -59.6, "r²SCAN-D4": -67.8, "ωB97M(2)": -64.5}, "agreement": "The 4 values agree on its sign. They span 8 kJ/mol, or 12% of ωB97M-V's.", "its_parts_kJ_per_mol": {"ωB97M-V electronic energy": -69.7, "spin–orbit shift": 0.0, "PBE0-D3(BJ) zero-point energy": 5.2, "heating to 298 K": -2.9}, "PBE0-D3(BJ)_entropy_at_298_K_J_per_mol_K": 45, "ωB97M-V_Gibbs_energy_at_1_bar_kJ_per_mol": {"298 K": -81, "500 K": -92, "700 K": -103}, "D3(BJ)_dispersion's_part_of_PBE0's_value_kJ_per_mol": 24.0}, "barrier": {"path": "One step, in the reactant's spin, in which one molecule of the co-reactant binds to the centre, and passes a hydrogen to the leaving ligand's donor atom. No other mechanism was searched, and one may be faster. Any complex of the two reactants isn't calculated here. Where a Lewis acid meets a base such as NH3 or H2O, the barrier from their complex can be higher by 100 kJ/mol or more.", "search": "It's the lowest found in 48 tries with the learned potential OrbMol-v2, refined in PBE0-D3(BJ). Only the potential's own saddle, which lies close by, was followed downhill to both sides.", "check_against_measurements": "This kind of step is unchecked, as the check had no such case. A check on 9 measured activation energies (of β-hydride elimination from alkyls of B, Al and Ga, and of the decay of SiH4, Si2H6 and GeH4) missed its marks, as only 5 gave a saddle in PBE0. With ωB97M-V added for such saddles, 9 of the same cases give one, and ωB97M-V is off by a mean of 10 kJ/mol (6.3%), and most on Si2H6, whose saddle lies under its products. Its changes between like molecules are 83% off, and too few are clear for a verdict.", "notes": ["The saddle lies below the separate reactants, which first bind to each other."], "from_the_separate_reactants_to_the_saddle_without_tunnelling": {"enthalpy_at_298_K_kJ_per_mol": {"ωB97M-V": -23.0, "PBE0-D3(BJ)": -21.7, "r²SCAN-D4": -27.0, "ωB97M(2)": -20.2}, "agreement": "The 4 values agree on its sign. They span 7 kJ/mol, or 30% of ωB97M-V's.", "its_parts_kJ_per_mol": {"ωB97M-V electronic energy": -22.0, "spin–orbit shift": 0.0, "PBE0-D3(BJ) zero-point energy": 7.0, "heating to 298 K": -7.9}, "PBE0-D3(BJ)_entropy_at_298_K_J_per_mol_K": -185, "ωB97M-V_Gibbs_energy_at_1_bar_kJ_per_mol": {"298 K": 32, "500 K": 68, "700 K": 102}, "D3(BJ)_dispersion's_part_of_PBE0's_value_kJ_per_mol": -17.4}, "saddle_in_PBE0-D3(BJ)": {"imaginary_wavenumber_cm⁻¹": 315, "breaking": [{"bond": "O–H", "length_Å": 1.085, "order": 0.54}, {"bond": "Zr–N", "length_Å": 2.264, "order": 0.53}], "forming": [{"bond": "N–H", "length_Å": 1.472, "order": 0.29}, {"bond": "Zr–O", "length_Å": 2.391, "order": 0.26}], "moving_hydrogen's_intrinsic_charge_e": 0.34, "centre's_intrinsic_charge_e": 1.41, "atoms_Å": "Zr 0.000 0.000 0.000; C 3.491 1.300 2.057; C 2.399 1.769 1.105; N 1.908 0.746 0.206; C 2.929 0.173 -0.654; C 3.729 1.173 -1.476; H 3.156 0.439 2.640; H 4.400 1.010 1.527; H 3.756 2.099 2.752; H 1.549 2.127 1.689; H 2.774 2.638 0.545; H 3.632 -0.439 -0.069; H 2.440 -0.526 -1.340; H 3.071 1.832 -2.044; H 4.366 1.798 -0.847; H 4.378 0.647 -2.180; C -1.402 -3.597 1.349; C -0.791 -2.884 0.152; N 0.285 -1.962 0.475; C 1.433 -2.552 1.132; C 2.148 -3.623 0.322; H -2.230 -4.232 1.026; H -1.788 -2.876 2.072; H -0.678 -4.235 1.859; H -0.455 -3.632 -0.580; H -1.587 -2.321 -0.348; H 1.147 -2.974 2.106; H 2.136 -1.746 1.353; H 2.487 -3.224 -0.636; H 1.507 -4.483 0.121; H 3.023 -3.986 0.866; C -2.782 2.622 1.438; C -1.311 2.394 1.108; N -0.766 1.132 1.548; C -0.732 1.008 2.984; C -0.010 -0.234 3.457; H -3.400 1.786 1.097; H -2.938 2.716 2.513; H -3.147 3.538 0.970; H -0.726 3.231 1.524; H -1.186 2.477 0.019; H -1.749 1.004 3.404; H -0.238 1.897 3.415; H 1.020 -0.251 3.095; H 0.012 -0.270 4.547; H -0.502 -1.137 3.093; C 0.202 2.636 -2.386; C 0.326 1.279 -3.046; N -0.230 0.210 -2.242; C -0.345 -1.027 -3.009; C 0.956 -1.756 -3.308; H -0.845 2.896 -2.213; H 0.636 3.413 -3.019; H 0.732 2.658 -1.430; H -0.192 1.308 -4.018; H 1.384 1.098 -3.282; H -0.853 -0.808 -3.962; H -1.010 -1.710 -2.471; H 0.769 -2.618 -3.953; H 1.413 -2.122 -2.387; H 1.675 -1.112 -3.818; O -2.230 0.015 -0.863; H -1.592 0.304 -1.692; H -2.853 0.697 -0.616"}}, "rates": {"method": "Transition-state theory for this one path, with no tunnelling or recrossing, for a free precursor molecule in 100 Pa of the co-reactant. It's capped where the step or its reverse would outrun the collisions of hard spheres 5 Å across. Where the two bind by over about 90 kJ/mol, most of the precursor can be held as their complex, and reacts more slowly than this. It's the forward rate alone, in the high-pressure limit, so a small molecule at a reactor's pressure can be far slower, and a surface far faster. The rates aren't checked against measurements, and an error of 10 kJ/mol changes one 8-fold at 300 °C. The methods share their entropies, whose error can be tenfold too, and isn't in the spread.", "200 °C": {"log10_of_the_rate_per_s": {"ωB97M-V": 3.0, "PBE0-D3(BJ)": 2.9, "r²SCAN-D4": 3.5, "ωB97M(2)": 2.7}, "spread_across_methods_in_powers_of_ten": 0.7, "in_ωB97M-V": {"set_by": "the saddle", "ΔH_kJ_per_mol": -24, "log10_of_the_prefactor_of_exp(−ΔH/RT)_per_s": 0.4}}, "300 °C": {"log10_of_the_rate_per_s": {"ωB97M-V": 2.7, "PBE0-D3(BJ)": 2.6, "r²SCAN-D4": 3.1, "ωB97M(2)": 2.5}, "spread_across_methods_in_powers_of_ten": 0.6, "in_ωB97M-V": {"set_by": "the saddle", "ΔH_kJ_per_mol": -23, "log10_of_the_prefactor_of_exp(−ΔH/RT)_per_s": 0.6}}, "400 °C": {"log10_of_the_rate_per_s": {"ωB97M-V": 2.6, "PBE0-D3(BJ)": 2.5, "r²SCAN-D4": 2.9, "ωB97M(2)": 2.4}, "spread_across_methods_in_powers_of_ten": 0.5, "in_ωB97M-V": {"set_by": "the saddle", "ΔH_kJ_per_mol": -23, "log10_of_the_prefactor_of_exp(−ΔH/RT)_per_s": 0.8}}}, "species": [{"species": "Zr(NEt2)4", "name": "tetrakis(diethylamido)zirconium", "formula": "C16H40N4Zr", "spin": "singlet", "starts_relaxed": {"by the learned potential": 60, "by DFT, until clearly higher": 2}, "in_PBE0-D3(BJ)": {"bonds_to_the_centre": [{"ligand": "NEt2", "count": 3, "distances_Å": {"Zr–N": 2.055}, "bond_order": 0.93, "relaxed_force_constant_N_per_m": 267, "ligand's_intrinsic_charge_e": -0.34}, {"ligand": "NEt2", "count": 1, "distances_Å": {"Zr–N": 2.067}, "bond_order": 0.92, "relaxed_force_constant_N_per_m": 264, "ligand's_intrinsic_charge_e": -0.35}], "angles_degrees": {"N–Zr–N": [106, 107, 108, 109, 110, 116]}, "centre's_charge_e": {"intrinsic": 1.35, "Bader": 2.39}, "dipole_moment_D": 0.6, "highest_filled_level_eV": -5.5, "orbital_gap_eV": 5.26, "zero_point_energy_kJ_per_mol": 1451.2, "entropy_at_298_K_J_per_mol_K": 814, "strongest_harmonic_infrared_bands_[cm⁻¹,km/mol]": [[1037, 131], [2947, 194], [2957, 201], [2991, 149], [3120, 316]], "atoms_Å": "Zr 0.000 0.000 0.000; C 3.224 0.617 2.604; C 2.547 1.359 1.460; N 1.936 0.495 0.479; C 2.854 -0.236 -0.374; C 3.656 0.619 -1.345; H 2.506 -0.025 3.119; H 4.041 -0.014 2.249; H 3.641 1.319 3.329; H 1.771 2.009 1.874; H 3.274 2.037 0.991; H 3.540 -0.856 0.222; H 2.273 -0.959 -0.968; H 2.990 1.173 -2.007; H 4.290 1.337 -0.822; H 4.306 -0.008 -1.959; C -2.160 -2.724 1.825; C -1.605 -2.519 0.423; N -0.253 -1.999 0.387; C 0.773 -2.971 0.699; C 1.079 -3.932 -0.442; H -3.173 -3.131 1.788; H -2.190 -1.772 2.358; H -1.545 -3.416 2.403; H -1.671 -3.461 -0.141; H -2.266 -1.823 -0.108; H 0.501 -3.550 1.593; H 1.689 -2.437 0.967; H 1.428 -3.384 -1.319; H 0.195 -4.501 -0.737; H 1.852 -4.648 -0.153; C -0.823 2.431 3.003; C -1.020 1.035 2.427; N -1.458 0.997 1.050; C -2.784 1.519 0.846; C -3.330 1.219 -0.535; H -0.155 3.020 2.371; H -1.773 2.963 3.070; H -0.398 2.381 4.008; H -1.719 0.477 3.073; H -0.062 0.489 2.514; H -2.810 2.608 1.005; H -3.465 1.093 1.602; H -3.395 0.142 -0.706; H -4.330 1.640 -0.648; H -2.690 1.636 -1.313; C 0.228 2.643 -1.840; C -0.052 1.463 -2.753; N -0.329 0.245 -2.025; C -0.836 -0.812 -2.874; C 0.192 -1.404 -3.829; H -0.621 2.844 -1.181; H 0.421 3.544 -2.424; H 1.106 2.463 -1.213; H -0.917 1.707 -3.392; H 0.799 1.343 -3.441; H -1.693 -0.438 -3.458; H -1.223 -1.617 -2.242; H -0.247 -2.213 -4.417; H 1.039 -1.810 -3.271; H 0.574 -0.657 -4.526"}}, {"species": "H2O", "name": "water", "formula": "H2O", "smiles": "O", "spin": "singlet"}, {"species": "Zr(NEt2)3(OH)", "name": "tris(diethylamido)(hydroxo)zirconium", "formula": "C12H31N3OZr", "spin": "singlet", "starts_relaxed": {"by the learned potential": 84, "by DFT, until clearly higher": 2}, "in_PBE0-D3(BJ)": {"bonds_to_the_centre": [{"ligand": "NEt2", "count": 3, "distances_Å": {"Zr–N": 2.058}, "bond_order": 0.97, "relaxed_force_constant_N_per_m": 272, "ligand's_intrinsic_charge_e": -0.33}, {"ligand": "OH", "count": 1, "distances_Å": {"Zr–O": 1.959}, "bond_order": 0.89, "relaxed_force_constant_N_per_m": 183, "ligand's_intrinsic_charge_e": -0.45}], "angles_degrees": {"N–Zr–N": [104, 105], "N–Zr–O": [113, 114, 115]}, "centre's_charge_e": {"intrinsic": 1.44, "Bader": 2.47}, "dipole_moment_D": 0.66, "highest_filled_level_eV": -5.86, "orbital_gap_eV": 5.65, "zero_point_energy_kJ_per_mol": 1120.6, "entropy_at_298_K_J_per_mol_K": 715, "strongest_harmonic_infrared_bands_[cm⁻¹,km/mol]": [[641, 175], [1179, 223], [1226, 172], [2960, 614], [3122, 186]], "atoms_Å": "Zr 0.000 0.000 0.000; C 0.506 3.017 -2.699; C 0.338 1.503 -2.697; N -0.587 1.007 -1.696; C -1.966 1.285 -2.028; C -2.943 0.691 -1.032; H 1.229 3.321 -3.459; H 0.866 3.362 -1.728; H -0.432 3.532 -2.912; H 0.012 1.176 -3.697; H 1.317 1.048 -2.525; H -2.195 0.895 -3.033; H -2.140 2.370 -2.082; H -2.865 -0.397 -1.002; H -3.968 0.950 -1.299; H -2.766 1.074 -0.021; C 1.666 -2.024 -1.824; C 2.669 -1.167 -1.076; N 2.039 -0.214 -0.189; C 3.001 0.572 0.559; C 3.717 1.635 -0.263; H 2.179 -2.711 -2.499; H 1.055 -2.615 -1.139; H 0.995 -1.411 -2.436; H 3.302 -0.649 -1.811; H 3.347 -1.821 -0.504; H 2.484 1.067 1.385; H 3.750 -0.096 1.016; H 4.289 1.200 -1.084; H 4.414 2.199 0.362; H 2.997 2.336 -0.689; C 0.337 -0.395 3.142; C -0.007 1.064 2.910; N -0.252 1.368 1.518; C -0.671 2.741 1.313; C 0.441 3.767 1.487; H 0.541 -0.577 4.197; H 1.233 -0.689 2.584; H -0.482 -1.049 2.838; H -0.893 1.325 3.511; H 0.813 1.682 3.304; H -1.073 2.837 0.301; H -1.496 2.984 2.002; H 0.852 3.757 2.497; H 1.257 3.566 0.789; H 0.066 4.775 1.293; O -0.935 -1.701 0.266; H -1.521 -2.382 0.574"}}, {"species": "HNEt2", "name": "diethylamine", "formula": "C4H11N", "smiles": "CCNCC", "spin": "singlet"}], "run_times": ["search over shapes, conformers and spins, with the learned potential OrbMol-v2, 4 runs (3 to 61 atoms): 13 to 1,629 s each on 4 vCPUs (AMD EPYC).", "PBE0-D3(BJ) relaxations and vibrations, in the DFT code, 2 runs (48 to 61 atoms): 697 to 1,263 s each on 32 vCPUs (AMD EPYC).", "single points in four functionals, with PBE0's charges and bond orders, in the DFT code, 3 runs (48 to 64 atoms): 292 to 530 s each on 32 vCPUs (AMD EPYC).", "PBE0-D3(BJ) relaxations and vibrations, in the DFT code, 2 runs (3 to 16 atoms): 7 to 40 s each on 4 vCPUs (AMD EPYC).", "single points in four functionals, with PBE0's charges and bond orders, in the DFT code, 2 runs (3 to 16 atoms): 13 to 66 s each on 4 vCPUs (AMD EPYC).", "PBE0 single points without and with spin–orbit coupling, in the DFT code, 2 runs (61 to 64 atoms): 47 to 58 s each on 32 vCPUs (AMD EPYC).", "PBE0 single points without and with spin–orbit coupling, in the DFT code, 2 runs (3 to 16 atoms): 3 to 6 s each on 4 vCPUs (AMD EPYC).", "PBE0 single points without and with spin–orbit coupling, in the DFT code (48 atoms): 52 s on 16 vCPUs (AMD EPYC).", "search for the saddle point, with the learned potential OrbMol-v2 (64 atoms): 5,670 s on 4 vCPUs (AMD EPYC).", "PBE0-D3(BJ) saddle search and vibrations, in the DFT code (64 atoms): 838 s on 32 vCPUs (AMD EPYC)."]}